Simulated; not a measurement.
{"formula": "Mg2Al2S5", "space_group": "P-3m1", "property": "orbital make-up of the electronic states", "method": {"name": "r²SCAN+rVV10, with Löwdin's projections of the states", "program": "our DFT code", "known_error": "In our tests on 61 crystals, our DFT code and VASP agreed within 0.05 eV on a centre and 1 point on a share nine times in ten, but another choice of orbitals often changes a share by 10 to 60% of itself, and typically moves a centre by 0.1 eV, or by 0.3 for an early metal's d and 0.7 for a metal's p."}, "notes": ["Our DFT code projects the states on free atoms' orbitals, made orthogonal by Löwdin's method, and our own script averages over energy, so counts and shares are approximate.", "A shell's centre is the mean energy of the middle 80% of its filled states, over all its element's atoms, and its marks are the means around their 10% and 90% points. Its count includes its share of the bonds, so a formally empty shell has one too.", "Energies are from the valence-band top, and states are counted down to −17 eV. A shell may have gaps between its marks, so its centre is a mean and needn't be a level. Weight in a distant band can pull a mark far out, and the centre too.", "The shares of the highest filled and the lowest empty state are means over any states that are degenerate with them. Those within 0.3 eV can differ, since a flatter band nearby can outweigh that state.", "The remaining notes are on the crystal's structure and ground state.", "The gap in r²SCAN+rVV10 is typically 20 to 30% too narrow, by our tests."], "caution": "Some of these results are doubtful; see the notes after them.", "structure": {"cell": {"a": 3.683, "c": 15.205}, "sites": [["Mg", "2d", "1/3", "2/3", 0.0992], ["Al", "2d", "1/3", "2/3", 0.6692], ["S", "1a", 0, 0, 0], ["S", "2d", "1/3", "2/3", 0.3934], ["S", "2d", "1/3", "2/3", 0.811]], "relaxed_in": "r²SCAN+rVV10", "starting_structure": "a calculated one, made by putting other elements into a structure from the Materials Project or the Crystallography Open Database and relaxing it with the learned potential PET-OMat"}, "values": {"filled_shells": {"Al 3p": {"electrons_per_atom": 1.6, "centre_eV": null, "lower_mark_eV": null, "upper_mark_eV": -2.7}, "S 3p": {"electrons_per_atom": 5.0, "centre_eV": -2.69, "lower_mark_eV": -5.2, "upper_mark_eV": -0.8}}, "shares_within_0.3_eV_of_the_valence_band_top_percent": {"S 3p": 97, "Al 3p": 1, "the rest": 2}, "shares_within_0.3_eV_of_the_conduction_band_bottom_percent": {"Al 3p": 47, "S 3p": 8, "the rest": 45}, "shares_of_the_highest_filled_state_percent": {"S 3p": 97, "Al 3p": 2, "the rest": 1}, "shares_of_the_lowest_empty_state_percent": {"Al 3p": 52, "S 3p": 5, "the rest": 44}}, "ground_state": {"method": "r²SCAN+rVV10", "program": "our DFT code", "energy_above_hull_meV_per_atom": 29, "magnetic_order": "none"}, "notes_on_the_results": {"notes": ["Part of Al 3p lies far down, among the s bands, which pull its lower mark down to −13.7 eV, and can pull its centre too, which comes out at −7.04 eV, so neither is given as a value.", "The rest of the states lies in shells that aren't named, such as most elements' outer s, or in no orbital, as between the atoms. At the conduction-band bottom it is so large that the named shells are a poor description. Most metals' empty p shells aren't projected on, so their neighbours' counts and shares take in part of that weight."]}, "run_times": {"this_property": ["Our DFT code, r²SCAN+rVV10 single point with density of states (9 atoms, 192 k-points, 1,156-point k-mesh for the density of states): 8 s on 16 vCPUs (AMD EPYC)."]}}